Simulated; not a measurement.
{"material": "amorphous Al₀.₆Si₀.₄N₁.₁₃ on Si", "family": "amorphous insulators on silicon, germanium and other cubic channels", "design": {"channel": "Si", "host": "Al", "guest": "Si", "share": 0.4, "nitrogen": 1}, "what": "one periodic stack of amorphous Al₀.₆Si₀.₄N₁.₁₃ and Si(001), with two interfaces", "formula": "Al46N98Si119", "method": "A stack is periodic, with two abrupt interfaces on Si(001), and has no native oxide, interlayer, hydrogen or fixed charge. The insulator has just enough extra anions to take the electrons of the faces' cut bonds. The insulator was melted and quenched between the faces by the learned potential PET-MAD, with every mass set to 25 u, under restraints that keep the channel whole, its back bonds free of anions, the anions apart and the film unpolarised. Then r²SCAN relaxed it for up to about eight steps at one k-point, with the channel's inner planes held, and lined up the two sides by the potentials at their atoms. The insulator's edges are medians over 6 cells of the glass alone, which PET-MAD quenched and r²SCAN relaxed. They are from PBE0 with 1/ε∞ of exact exchange, in one snapshot of PET-MAD's zero-point and 300 K vibrations. The channel's edges are HSE06's at r²SCAN's lattice, with the valence edge raised as spin–orbit coupling raises r²SCAN's. The code is our DFT code, but for the channel's lattice and spin–orbit shift and the glass's ε∞, which are VASP's.", "check_against_measurements": {"summary": "This method failed its check, against internal photoemission from one group on 12 channels and photoemission from seven groups on silicon. Between channels, a change in the insulator's conduction edge over the channel's valence edge was 0.68 eV off (root mean square), where 0.5 was allowed and predicting no change gives 0.70. A change of insulator was 0.69 eV off for electrons, against 0.64, and 0.87 for holes, against 0.92. Without silica, both were about twice as far off as predicting no change. Against internal photoemission, the conduction edges of insulators other than silica lay 0.5 eV too low on silicon, on average, and 0.5 eV too high on germanium. Barriers for holes were 0.7 eV too high on average, and Al₂O₃'s and HfO₂'s on silicon 0.9 to 2.3 eV too high. Nine of the alloy channels weren't compared, SiGe among them. The channel's gap, which the barrier for electrons subtracts, is unchecked, as are the density, the permittivity and the bonds.", "properties": {}}, "caveats": ["The potential feels no long-range field, and it sets where the ions near the interface end up, and so the interface's dipole. Melting eight pairs again in r²SCAN moved their mean barriers by up to 0.7 eV, and the standard errors leave that out.", "A stack has a gap if r²SCAN gives it over 0.3 eV at its one k-point. The others are averaged in, and the mean is unsound if they are the majority.", "By our own rule, a cell is partly crystallised if its cations' strongest Bragg peak is over half a perfect crystal's. Glassy ones have 0.15 to 0.4 of it, and some lie between.", "The hybrid's gaps of these glasses can miss those of real films by about 2 eV either way. Silica's is 9.9 eV against a measured 8.9 (Afanas'ev and Stesmans, 2000)."], "why_null": "On silicon, melts by this potential put the conduction edges of Al₂O₃, AlN and ZrO₂ 0.9 to 1.7 eV below those from internal photoemission, so such melts' barriers are left null where the cations are mostly Al or mostly Zr.", "against_photoemission": "This very pair wasn't compared. In the check's AlN on Si, the insulator's conduction edge over the channel's valence edge is 1.70 eV below one group's measured value, and the barrier for holes is 0.53 eV below what follows from that group's gap of the insulator. This design may miss by another amount.", "this_stack": {"electron_barrier_ev": null, "hole_barrier_ev": null, "r2scan_gap_at_one_k_point_ev": 0.058}, "mean_of_all_stacks": {"electron_barrier_ev": null, "hole_barrier_ev": null, "percent_with_a_gap": 30.0}, "partly_crystallised": false, "strongest_bragg_peak_of_the_cations": 0.178, "mean_atom_of_the_channel_faces": {"bonds_to_insulator_anions": 1.938, "bonds_to_insulator_cations": 0.5, "bonds_along_the_face": 0.0, "share_with_under_four_bonds": 0.0}, "largest_force_left_ev_angstrom": 0.079, "quench_ps": 13.8, "structure_from_learned_potential": {"lattice_angstrom": [[10.88, 0.0, 0.0], [0.0, 10.88, 0.0], [0.0, 0.0, 33.844]], "sites_fractional": [["Si", 0.9943, 0.9825, 0.4021], ["Si", 0.281, 0.2579, 0.4073], ["Si", 0.9798, 0.48, 0.4026], ["Si", 0.2764, 0.787, 0.4055], ["Si", 0.4947, 0.995, 0.4003], ["Si", 0.7549, 0.271, 0.4079], ["Si", 0.4901, 0.4806, 0.3974], ["Si", 0.7942, 0.7705, 0.4045], ["Si", 0.1297, 0.3652, 0.3667], ["Si", 0.3815, 0.1297, 0.3601], ["Si", 0.1328, 0.8793, 0.3606], ["Si", 0.3774, 0.6342, 0.3637], ["Si", 0.6287, 0.37, 0.3595], ["Si", 0.8691, 0.1237, 0.3661], ["Si", 0.6408, 0.8768, 0.3642], ["Si", 0.881, 0.6233, 0.3589], ["Si", 0.9992, 0.2476, 0.3245], ["Si", 0.2551, 0.0047, 0.321], ["Si", 0.0056, 0.752, 0.3211], ["Si", 0.2488, 0.5015, 0.3247], ["Si", 0.5023, 0.2512, 0.3198], ["Si", 0.7513, 0.0044, 0.322], ["Si", 0.5075, 0.7535, 0.3232], ["Si", 0.7511, 0.5008, 0.3208], ["Si", 0.125, 0.125, 0.2813], ["Si", 0.375, 0.375, 0.2813], ["Si", 0.125, 0.625, 0.2813], ["Si", 0.375, 0.875, 0.2813], ["Si", 0.625, 0.125, 0.2813], ["Si", 0.875, 0.375, 0.2813], ["Si", 0.625, 0.625, 0.2813], ["Si", 0.875, 0.875, 0.2813], ["Si", 0.0, 0.0, 0.2411], ["Si", 0.25, 0.25, 0.2411], ["Si", 0.0, 0.5, 0.2411], ["Si", 0.25, 0.75, 0.2411], ["Si", 0.5, 0.0, 0.2411], ["Si", 0.75, 0.25, 0.2411], ["Si", 0.5, 0.5, 0.2411], ["Si", 0.75, 0.75, 0.2411], ["Si", 0.125, 0.375, 0.2009], ["Si", 0.375, 0.125, 0.2009], ["Si", 0.125, 0.875, 0.2009], ["Si", 0.375, 0.625, 0.2009], ["Si", 0.625, 0.375, 0.2009], ["Si", 0.875, 0.125, 0.2009], ["Si", 0.625, 0.875, 0.2009], ["Si", 0.875, 0.625, 0.2009], ["Si", 0.0, 0.25, 0.1607], ["Si", 0.25, 0.0, 0.1607], ["Si", 0.0, 0.75, 0.1607], ["Si", 0.25, 0.5, 0.1607], ["Si", 0.5, 0.25, 0.1607], ["Si", 0.75, 0.0, 0.1607], ["Si", 0.5, 0.75, 0.1607], ["Si", 0.75, 0.5, 0.1607], ["Si", 0.125, 0.125, 0.1205], ["Si", 0.375, 0.375, 0.1205], ["Si", 0.125, 0.625, 0.1205], ["Si", 0.375, 0.875, 0.1205], ["Si", 0.625, 0.125, 0.1205], ["Si", 0.875, 0.375, 0.1205], ["Si", 0.625, 0.625, 0.1205], ["Si", 0.875, 0.875, 0.1205], ["Si", 0.0053, 0.9925, 0.0803], ["Si", 0.2512, 0.2505, 0.0788], ["Si", 0.0008, 0.5, 0.0793], ["Si", 0.2514, 0.7557, 0.0786], ["Si", 0.4959, 0.9989, 0.0804], ["Si", 0.7508, 0.2518, 0.0791], ["Si", 0.5019, 0.4963, 0.0811], ["Si", 0.7478, 0.7555, 0.0781], ["Si", 0.1271, 0.3769, 0.038], ["Si", 0.3749, 0.1204, 0.0385], ["Si", 0.1342, 0.8854, 0.0348], ["Si", 0.3788, 0.6213, 0.0424], ["Si", 0.6292, 0.385, 0.0379], ["Si", 0.8733, 0.111, 0.0423], ["Si", 0.6143, 0.8798, 0.0376], ["Si", 0.8797, 0.6305, 0.0393], ["Si", 0.0114, 0.2239, 0.0042], ["Si", 0.2343, 0.0369, 0.9883], ["Si", 0.0269, 0.733, 0.9983], ["Si", 0.2452, 0.5201, 0.9991], ["Si", 0.5284, 0.224, 0.0026], ["Si", 0.7353, 0.0112, 0.9956], ["Si", 0.5183, 0.7175, 0.999], ["Si", 0.7377, 0.5352, 0.9963], ["Al", 0.72, 0.7682, 0.7091], ["Si", 0.3297, 0.1802, 0.4937], ["N", 0.6034, 0.3696, 0.7511], ["N", 0.7163, 0.6305, 0.7393], ["Si", 0.9217, 0.8789, 0.7615], ["N", 0.1363, 0.6535, 0.5946], ["N", 0.1158, 0.4605, 0.841], ["Si", 0.9932, 0.8795, 0.5215], ["Si", 0.0588, 0.2135, 0.611], ["Al", 0.2161, 0.2537, 0.7276], ["Al", 0.5772, 0.5396, 0.738], ["N", 0.7795, 0.917, 0.9576], ["N", 0.6535, 0.1437, 0.9775], ["N", 0.2462, 0.094, 0.7531], ["Al", 0.035, 0.7374, 0.4499], ["N", 0.5543, 0.5052, 0.4442], ["N", 0.3753, 0.8707, 0.879], ["Al", 0.9297, 0.9081, 0.9323], ["N", 0.2324, 0.6948, 0.9122], ["N", 0.9982, 0.7629, 0.9477], ["Al", 0.7232, 0.3547, 0.7899], ["N", 0.7014, 0.6594, 0.8207], ["N", 0.0794, 0.2697, 0.7612], ["Si", 0.7356, 0.0714, 0.5576], ["Si", 0.3143, 0.6772, 0.4854], ["N", 0.0992, 0.4676, 0.5319], ["Al", 0.5412, 0.5582, 0.829], ["Si", 0.5621, 0.1345, 0.8119], ["N", 0.6066, 0.8768, 0.7303], ["Al", 0.3003, 0.4548, 0.8521], ["Al", 0.1419, 0.4907, 0.5875], ["Al", 0.9845, 0.7265, 0.5847], ["Al", 0.2971, 0.7298, 0.8602], ["N", 0.2385, 0.1818, 0.4501], ["Al", 0.2099, 0.9314, 0.728], ["Al", 0.7484, 0.5901, 0.5388], ["Si", 0.4398, 0.4124, 0.4633], ["N", 0.451, 0.1264, 0.5891], ["N", 0.2713, 0.8455, 0.6122], ["N", 0.2491, 0.2586, 0.5292], ["Al", 0.5632, 0.197, 0.6261], ["N", 0.8578, 0.9955, 0.5384], ["N", 0.1961, 0.3713, 0.6871], ["N", 0.816, 0.6227, 0.8883], ["Al", 0.4329, 0.7965, 0.6104], ["Al", 0.5356, 0.9264, 0.866], ["N", 0.7866, 0.453, 0.9564], ["N", 0.6641, 0.2048, 0.6778], ["N", 0.3067, 0.4285, 0.58], ["Si", 0.1006, 0.6437, 0.9344], ["Al", 0.082, 0.1093, 0.4574], ["N", 0.6499, 0.4256, 0.8404], ["N", 0.6163, 0.089, 0.5253], ["Si", 0.5618, 0.1627, 0.9287], ["N", 0.4554, 0.7708, 0.6639], ["Si", 0.4788, 0.0302, 0.55], ["N", 0.6878, 0.6865, 0.6611], ["N", 0.3448, 0.5164, 0.4873], ["N", 0.4127, 0.5907, 0.8666], ["N", 0.4667, 0.5454, 0.6931], ["Al", 0.9335, 0.3625, 0.747], ["Al", 0.3852, 0.3841, 0.6814], ["Al", 0.8141, 0.6725, 0.63], ["N", 0.9659, 0.21, 0.6547], ["Al", 0.4344, 0.3786, 0.7693], ["Al", 0.3291, 0.8266, 0.9319], ["N", 0.9347, 0.7261, 0.7829], ["N", 0.5716, 0.9763, 0.8155], ["N", 0.6572, 0.6609, 0.9808], ["N", 0.3756, 0.0358, 0.51], ["N", 0.4553, 0.7662, 0.4798], ["N", 0.9767, 0.2248, 0.489], ["Si", 0.2071, 0.7782, 0.57], ["Al", 0.8026, 0.1791, 0.6483], ["N", 0.8539, 0.3928, 0.4225], ["N", 0.5788, 0.1186, 0.7564], ["Si", 0.4294, 0.4667, 0.6058], ["N", 0.9222, 0.2322, 0.9619], ["Al", 0.4083, 0.1187, 0.7304], ["Al", 0.8497, 0.1235, 0.7978], ["Al", 0.1584, 0.3912, 0.7926], ["Si", 0.0409, 0.3539, 0.6651], ["Si", 0.8674, 0.5041, 0.9168], ["N", 0.8665, 0.3891, 0.8771], ["N", 0.9766, 0.7371, 0.5014], ["Si", 0.6665, 0.233, 0.7279], ["N", 0.0152, 0.1177, 0.8207], ["Al", 0.3168, 0.6652, 0.7743], ["N", 0.6508, 0.8235, 0.8894], ["N", 0.4666, 0.345, 0.634], ["N", 0.2872, 0.9824, 0.9443], ["N", 0.4911, 0.0682, 0.8964], ["N", 0.365, 0.0114, 0.6894], ["N", 0.0706, 0.8568, 0.5636], ["Al", 0.768, 0.2809, 0.9528], ["N", 0.1615, 0.5344, 0.7586], ["N", 0.7138, 0.2339, 0.4565], ["Si", 0.0876, 0.1142, 0.8655], ["N", 0.2121, 0.7327, 0.4495], ["N", 0.3513, 0.333, 0.8842], ["Al", 0.1497, 0.7415, 0.6434], ["N", 0.4589, 0.2406, 0.9579], ["Al", 0.8445, 0.3251, 0.4771], ["N", 0.0034, 0.1951, 0.5644], ["N", 0.1251, 0.1453, 0.9765], ["Si", 0.8072, 0.63, 0.7782], ["N", 0.3171, 0.347, 0.8069], ["N", 0.4617, 0.7452, 0.952], ["N", 0.8759, 0.8466, 0.7125], ["N", 0.8423, 0.6385, 0.5791], ["N", 0.0263, 0.5124, 0.9167], ["N", 0.8571, 0.4778, 0.7901], ["Al", 0.4563, 0.8768, 0.7065], ["Si", 0.9787, 0.8587, 0.6774], ["Si", 0.9678, 0.1027, 0.5258], ["N", 0.0578, 0.9589, 0.7587], ["Si", 0.7277, 0.7214, 0.865], ["N", 0.8032, 0.9688, 0.7803], ["Si", 0.4843, 0.7513, 0.532], ["N", 0.9566, 0.7633, 0.6393], ["N", 0.9808, 0.4492, 0.7012], ["Si", 0.1304, 0.5116, 0.7087], ["Si", 0.0364, 0.397, 0.8795], ["Si", 0.5899, 0.1573, 0.4771], ["Al", 0.312, 0.2262, 0.5859], ["Al", 0.662, 0.7919, 0.9434], ["N", 0.7199, 0.204, 0.8255], ["N", 0.5431, 0.0409, 0.4461], ["Al", 0.2697, 0.4343, 0.5268], ["N", 0.0762, 0.2517, 0.8941], ["Si", 0.5418, 0.6397, 0.6567], ["N", 0.0576, 0.0016, 0.4983], ["N", 0.9297, 0.8444, 0.419], ["N", 0.3847, 0.2866, 0.7253], ["N", 0.189, 0.6247, 0.6797], ["Al", 0.0783, 0.2988, 0.5285], ["N", 0.3129, 0.7218, 0.5356], ["N", 0.2192, 0.7106, 0.815], ["Si", 0.3361, 0.0188, 0.8955], ["N", 0.3264, 0.7888, 0.7354], ["N", 0.5031, 0.873, 0.5645], ["N", 0.8115, 0.2435, 0.7528], ["N", 0.3731, 0.9045, 0.4159], ["Al", 0.4236, 0.9338, 0.468], ["N", 0.6785, 0.245, 0.9088], ["Al", 0.3586, 0.2217, 0.8443], ["N", 0.1991, 0.1452, 0.6185], ["Al", 0.5876, 0.6559, 0.4688], ["Al", 0.3408, 0.6756, 0.694], ["N", 0.4583, 0.5561, 0.7795], ["N", 0.3813, 0.3764, 0.4163], ["N", 0.0651, 0.3765, 0.6163], ["N", 0.134, 0.622, 0.9846], ["N", 0.2464, 0.0937, 0.8622], ["Al", 0.3556, 0.3424, 0.9349], ["N", 0.7201, 0.1387, 0.602], ["N", 0.0108, 0.0319, 0.9059], ["N", 0.5997, 0.6454, 0.5245], ["Si", 0.6462, 0.9637, 0.7694], ["Al", 0.9904, 0.5625, 0.5029], ["Al", 0.3849, 0.6028, 0.923], ["N", 0.7277, 0.6891, 0.441], ["N", 0.1267, 0.9037, 0.6768], ["Si", 0.1012, 0.1017, 0.7768], ["Al", 0.812, 0.5483, 0.4499], ["N", 0.4855, 0.6085, 0.6096], ["N", 0.4662, 0.2674, 0.4848], ["N", 0.3307, 0.4857, 0.9584], ["Si", 0.7195, 0.3045, 0.8654], ["N", 0.8274, 0.4857, 0.5018], ["Al", 0.0811, 0.6402, 0.7967], ["Al", 0.8005, 0.5135, 0.8428], ["N", 0.992, 0.5707, 0.4444], ["Si", 0.0314, 0.1645, 0.9337], ["Al", 0.2492, 0.9998, 0.6446]]}, "structure_after_r2scan": {"lattice_angstrom": [[10.88, 0.0, 0.0], [0.0, 10.88, 0.0], [0.0, 0.0, 33.844]], "sites_fractional": [["Si", 0.9884, 0.9819, 0.403], ["Si", 0.276, 0.2578, 0.4084], ["Si", 0.9735, 0.4801, 0.4045], ["Si", 0.2702, 0.7855, 0.4068], ["Si", 0.4882, 0.9943, 0.4019], ["Si", 0.7492, 0.271, 0.4091], ["Si", 0.4847, 0.4798, 0.3989], ["Si", 0.7873, 0.772, 0.4063], ["Si", 0.1248, 0.3677, 0.3665], ["Si", 0.3769, 0.1301, 0.3602], ["Si", 0.1283, 0.8798, 0.3613], ["Si", 0.3731, 0.6342, 0.3647], ["Si", 0.6246, 0.3712, 0.3603], ["Si", 0.8655, 0.1244, 0.3666], ["Si", 0.6361, 0.8765, 0.364], ["Si", 0.8777, 0.6243, 0.359], ["Si", 0.997, 0.2467, 0.3247], ["Si", 0.2525, 0.0025, 0.3214], ["Si", 0.0045, 0.7517, 0.3215], ["Si", 0.2485, 0.501, 0.3247], ["Si", 0.5009, 0.2502, 0.3203], ["Si", 0.75, 0.0035, 0.3222], ["Si", 0.5039, 0.7514, 0.3237], ["Si", 0.7493, 0.4999, 0.3212], ["Si", 0.125, 0.125, 0.2813], ["Si", 0.375, 0.375, 0.2813], ["Si", 0.125, 0.625, 0.2813], ["Si", 0.375, 0.875, 0.2813], ["Si", 0.625, 0.125, 0.2813], ["Si", 0.875, 0.375, 0.2813], ["Si", 0.625, 0.625, 0.2813], ["Si", 0.875, 0.875, 0.2813], ["Si", 0.0, 0.0, 0.2411], ["Si", 0.25, 0.25, 0.2411], ["Si", 0.0, 0.5, 0.2411], ["Si", 0.25, 0.75, 0.2411], ["Si", 0.5, 0.0, 0.2411], ["Si", 0.75, 0.25, 0.2411], ["Si", 0.5, 0.5, 0.2411], ["Si", 0.75, 0.75, 0.2411], ["Si", 0.125, 0.375, 0.2009], ["Si", 0.375, 0.125, 0.2009], ["Si", 0.125, 0.875, 0.2009], ["Si", 0.375, 0.625, 0.2009], ["Si", 0.625, 0.375, 0.2009], ["Si", 0.875, 0.125, 0.2009], ["Si", 0.625, 0.875, 0.2009], ["Si", 0.875, 0.625, 0.2009], ["Si", 0.0, 0.25, 0.1607], ["Si", 0.25, 0.0, 0.1607], ["Si", 0.0, 0.75, 0.1607], ["Si", 0.25, 0.5, 0.1607], ["Si", 0.5, 0.25, 0.1607], ["Si", 0.75, 0.0, 0.1607], ["Si", 0.5, 0.75, 0.1607], ["Si", 0.75, 0.5, 0.1607], ["Si", 0.125, 0.125, 0.1205], ["Si", 0.375, 0.375, 0.1205], ["Si", 0.125, 0.625, 0.1205], ["Si", 0.375, 0.875, 0.1205], ["Si", 0.625, 0.125, 0.1205], ["Si", 0.875, 0.375, 0.1205], ["Si", 0.625, 0.625, 0.1205], ["Si", 0.875, 0.875, 0.1205], ["Si", 0.0039, 0.9931, 0.0804], ["Si", 0.2498, 0.2507, 0.0792], ["Si", 0.0001, 0.5008, 0.0795], ["Si", 0.2492, 0.756, 0.0791], ["Si", 0.4945, 0.9991, 0.0806], ["Si", 0.7503, 0.2513, 0.0795], ["Si", 0.5019, 0.4962, 0.0813], ["Si", 0.7468, 0.755, 0.0787], ["Si", 0.1243, 0.3756, 0.0384], ["Si", 0.371, 0.1194, 0.0391], ["Si", 0.1316, 0.8841, 0.0351], ["Si", 0.3751, 0.6207, 0.0435], ["Si", 0.6278, 0.3826, 0.0382], ["Si", 0.8685, 0.1087, 0.0427], ["Si", 0.6117, 0.8771, 0.0384], ["Si", 0.8761, 0.6294, 0.0398], ["Si", 0.0066, 0.2226, 0.005], ["Si", 0.2301, 0.0359, 0.9888], ["Si", 0.023, 0.731, 0.999], ["Si", 0.2424, 0.5194, 0.9996], ["Si", 0.5242, 0.2226, 0.0033], ["Si", 0.7297, 0.0086, 0.996], ["Si", 0.5123, 0.7159, 0.9997], ["Si", 0.7338, 0.5339, 0.9969], ["Al", 0.7102, 0.767, 0.7097], ["Si", 0.3214, 0.1795, 0.4946], ["N", 0.5955, 0.369, 0.752], ["N", 0.7066, 0.6304, 0.7405], ["Si", 0.9121, 0.8795, 0.7619], ["N", 0.128, 0.6514, 0.5957], ["N", 0.1109, 0.4574, 0.8426], ["Si", 0.9811, 0.8786, 0.5226], ["Si", 0.0484, 0.2109, 0.6119], ["Al", 0.2084, 0.254, 0.7289], ["Al", 0.5677, 0.5388, 0.7388], ["N", 0.7729, 0.9144, 0.958], ["N", 0.6469, 0.1401, 0.9783], ["N", 0.2376, 0.0941, 0.7546], ["Al", 0.0282, 0.7369, 0.4516], ["N", 0.5469, 0.505, 0.4458], ["N", 0.3682, 0.87, 0.8797], ["Al", 0.9236, 0.9052, 0.9328], ["N", 0.2283, 0.6933, 0.9134], ["N", 0.9935, 0.7609, 0.9487], ["Al", 0.7148, 0.3547, 0.7909], ["N", 0.6948, 0.6579, 0.8215], ["N", 0.0716, 0.2697, 0.7625], ["Si", 0.7271, 0.0678, 0.5585], ["Si", 0.3066, 0.6762, 0.4868], ["N", 0.0905, 0.466, 0.5331], ["Al", 0.5342, 0.5579, 0.8297], ["Si", 0.5558, 0.1351, 0.8126], ["N", 0.5963, 0.8756, 0.7309], ["Al", 0.2931, 0.4532, 0.8531], ["Al", 0.1323, 0.4883, 0.5888], ["Al", 0.9754, 0.7228, 0.5864], ["Al", 0.2908, 0.7288, 0.8611], ["N", 0.2314, 0.1803, 0.4505], ["Al", 0.2018, 0.9324, 0.7285], ["Al", 0.7396, 0.5884, 0.5402], ["Si", 0.4326, 0.4119, 0.465], ["N", 0.4419, 0.1298, 0.5893], ["N", 0.2611, 0.845, 0.613], ["N", 0.238, 0.2561, 0.5297], ["Al", 0.5542, 0.1974, 0.6269], ["N", 0.8494, 0.9918, 0.539], ["N", 0.188, 0.3714, 0.6883], ["N", 0.8096, 0.6228, 0.8891], ["Al", 0.4226, 0.7966, 0.6115], ["Al", 0.5285, 0.9254, 0.8667], ["N", 0.7813, 0.4528, 0.9568], ["N", 0.6558, 0.2031, 0.6789], ["N", 0.2982, 0.4219, 0.5813], ["Si", 0.0962, 0.6421, 0.9353], ["Al", 0.0745, 0.1094, 0.4587], ["N", 0.6439, 0.4254, 0.8414], ["N", 0.6089, 0.0881, 0.5261], ["Si", 0.5549, 0.1618, 0.9296], ["N", 0.4451, 0.7697, 0.6647], ["Si", 0.4698, 0.0306, 0.5511], ["N", 0.6777, 0.683, 0.6621], ["N", 0.3354, 0.5148, 0.4887], ["N", 0.4062, 0.5896, 0.8673], ["N", 0.457, 0.5455, 0.6942], ["Al", 0.9251, 0.3616, 0.748], ["Al", 0.3787, 0.3841, 0.6826], ["Al", 0.8045, 0.6691, 0.6314], ["N", 0.9565, 0.2071, 0.6558], ["Al", 0.4269, 0.377, 0.7703], ["Al", 0.3237, 0.8258, 0.9325], ["N", 0.9259, 0.7269, 0.7833], ["N", 0.5637, 0.9757, 0.8162], ["N", 0.6508, 0.6588, 0.9823], ["N", 0.3672, 0.035, 0.5108], ["N", 0.4472, 0.7654, 0.4809], ["N", 0.9696, 0.2238, 0.4897], ["Si", 0.197, 0.7765, 0.5712], ["Al", 0.7932, 0.1763, 0.6495], ["N", 0.8487, 0.3922, 0.4234], ["N", 0.57, 0.1175, 0.7572], ["Si", 0.4215, 0.4647, 0.6066], ["N", 0.9154, 0.2298, 0.9632], ["Al", 0.3988, 0.1178, 0.7312], ["Al", 0.8411, 0.1228, 0.7983], ["Al", 0.1499, 0.3923, 0.7937], ["Si", 0.0327, 0.3512, 0.6664], ["Si", 0.8619, 0.5047, 0.9172], ["N", 0.86, 0.3885, 0.8779], ["N", 0.9643, 0.736, 0.5022], ["Si", 0.6581, 0.2319, 0.729], ["N", 0.007, 0.1167, 0.8216], ["Al", 0.3091, 0.6632, 0.7754], ["N", 0.6435, 0.8228, 0.89], ["N", 0.465, 0.3484, 0.6359], ["N", 0.2811, 0.9813, 0.9448], ["N", 0.4853, 0.0659, 0.8977], ["N", 0.3529, 0.0096, 0.6906], ["N", 0.0598, 0.8529, 0.5641], ["Al", 0.762, 0.2812, 0.9538], ["N", 0.1539, 0.5358, 0.7596], ["N", 0.7059, 0.2345, 0.4574], ["Si", 0.0805, 0.1128, 0.8664], ["N", 0.2046, 0.7333, 0.4508], ["N", 0.3478, 0.3313, 0.8848], ["Al", 0.1413, 0.7409, 0.6444], ["N", 0.4513, 0.2378, 0.9591], ["Al", 0.8366, 0.3247, 0.4786], ["N", 0.9921, 0.1927, 0.5651], ["N", 0.1192, 0.1433, 0.9778], ["Si", 0.7996, 0.6291, 0.779], ["N", 0.3089, 0.3465, 0.8076], ["N", 0.4585, 0.7462, 0.9525], ["N", 0.8655, 0.8461, 0.7133], ["N", 0.834, 0.6341, 0.5806], ["N", 0.0208, 0.5113, 0.9177], ["N", 0.849, 0.4767, 0.7906], ["Al", 0.4451, 0.8753, 0.7073], ["Si", 0.9695, 0.8555, 0.6785], ["Si", 0.9585, 0.101, 0.5263], ["N", 0.0477, 0.9598, 0.7592], ["Si", 0.7204, 0.7202, 0.8658], ["N", 0.7931, 0.969, 0.7806], ["Si", 0.4752, 0.751, 0.5335], ["N", 0.9463, 0.7607, 0.6404], ["N", 0.972, 0.4475, 0.7022], ["Si", 0.1214, 0.5109, 0.7096], ["Si", 0.0304, 0.3953, 0.8806], ["Si", 0.5826, 0.1573, 0.4784], ["Al", 0.2993, 0.2236, 0.5855], ["Al", 0.6527, 0.7915, 0.9439], ["N", 0.71, 0.202, 0.8266], ["N", 0.5357, 0.0409, 0.4472], ["Al", 0.2605, 0.4314, 0.528], ["N", 0.069, 0.2498, 0.8952], ["Si", 0.5308, 0.6385, 0.6574], ["N", 0.047, 0.9994, 0.4986], ["N", 0.9235, 0.8437, 0.42], ["N", 0.3771, 0.2855, 0.7263], ["N", 0.1794, 0.6245, 0.6809], ["Al", 0.0678, 0.2978, 0.5297], ["N", 0.3041, 0.723, 0.5365], ["N", 0.2112, 0.7098, 0.8162], ["Si", 0.3299, 0.0182, 0.8961], ["N", 0.3175, 0.7876, 0.7366], ["N", 0.4944, 0.8735, 0.5657], ["N", 0.8026, 0.2423, 0.7543], ["N", 0.3684, 0.9025, 0.4165], ["Al", 0.4159, 0.9332, 0.4693], ["N", 0.6707, 0.2463, 0.9101], ["Al", 0.349, 0.2209, 0.8444], ["N", 0.1885, 0.1419, 0.6188], ["Al", 0.5801, 0.6557, 0.4702], ["Al", 0.3313, 0.6742, 0.6954], ["N", 0.4505, 0.5548, 0.7804], ["N", 0.3763, 0.3755, 0.4172], ["N", 0.0558, 0.3737, 0.6174], ["N", 0.1302, 0.6206, 0.9859], ["N", 0.2398, 0.0934, 0.8627], ["Al", 0.3508, 0.3407, 0.9355], ["N", 0.7114, 0.1331, 0.6032], ["N", 0.0047, 0.0301, 0.9068], ["N", 0.5923, 0.6468, 0.5258], ["Si", 0.6366, 0.9635, 0.7697], ["Al", 0.981, 0.5619, 0.5047], ["Al", 0.38, 0.6019, 0.9233], ["N", 0.7202, 0.688, 0.4417], ["N", 0.1169, 0.901, 0.6776], ["Si", 0.0926, 0.1017, 0.7776], ["Al", 0.8047, 0.5474, 0.4511], ["N", 0.4729, 0.6085, 0.6102], ["N", 0.4583, 0.2665, 0.4859], ["N", 0.3276, 0.4846, 0.9591], ["Si", 0.7115, 0.304, 0.8665], ["N", 0.8187, 0.4847, 0.5028], ["Al", 0.0734, 0.6452, 0.7959], ["Al", 0.7942, 0.5131, 0.8435], ["N", 0.9852, 0.5706, 0.4459], ["Si", 0.0249, 0.1622, 0.9347], ["Al", 0.2381, 0.9975, 0.6454]]}, "definitions": "The barrier for holes is the channel's valence edge less the insulator's, and that for electrons is the insulator's conduction edge less the channel's. By our own rule, the glass's valence edge passes over one filled level for every 20 anions, which in oxides usually puts it 0.2 to 0.7 eV under the highest, and with nitrogen can put it further. Its conduction edge passes over up to as many empty levels that are spread over fewer than ten atoms.", "run_times": ["r²SCAN and HSE06 on the channel's crystal in our DFT code (8 atoms): 26 s on 16 vCPUs (Intel Xeon).", "melt, quench and vibrations of the glass with PET-MAD, 6 runs (143 atoms): 4,135 to 4,321 s each on 4 vCPUs (AMD EPYC).", "r²SCAN relaxation of the glass in our DFT code, 6 runs (143 atoms): 68 to 460 s each on 16 vCPUs (AMD EPYC).", "levels of the glass in our DFT code, once with HSE06 and twice with dielectric-dependent PBE0, 6 runs (143 atoms): 167 to 442 s each on 16 vCPUs (AMD EPYC, Intel Xeon).", "melt and quench of the insulator on the channel with PET-MAD, 10 runs (263 atoms): 543 to 1,493 s each on 16 vCPUs (AMD EPYC, Intel Xeon).", "r²SCAN relaxation of the stack in our DFT code, 10 runs (263 atoms): 95 to 494 s each on 16 vCPUs (AMD EPYC, Intel Xeon)."]}